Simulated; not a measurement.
{"formula": "Hf2Ti3Ge4", "space_group": "P2_1/c", "property": "electric field gradients and quadrupole couplings", "method": {"name": "r²SCAN", "program": "dft", "known_error": "In our tests on 74 crystals, 83 quadrupole couplings of various elements lay typically 10% from the measured ones, and within 25% four times in five, though small ones can be far off."}, "notes": ["The gradients are for atoms at rest. Vzz is the tensor's principal value of largest size. A coupling is the size of eQVzz/h, for the isotope's tabulated quadrupole moment Q (Stone, IAEA, INDC(NDS)-0833, 2021). A site's number counts its element's sites in the structure's order.", "Spin–orbit coupling is left out, which can move the gradients at and beside Hf. In our tests it moved some heavy elements' by next to nothing, and Bi's in Bi₂Se₃ by over half."], "caution": "Some of these results are doubtful; see the notes after them.", "structure": {"cell": {"a": 6.906, "b": 6.895, "c": 6.746, "beta": 109.99}, "sites": [["Hf", "4e", 0.312, 0.1723, 0.4426], ["Ti", "2a", 0, 0, 0], ["Ti", "4e", 0.2499, 0.6745, 0.2556], ["Ge", "4e", 0.009, 0.1324, 0.6365], ["Ge", "4e", 0.4192, 0.5367, 0.652]], "relaxed_in": "r²SCAN", "starting_structure": "a calculated one from the Alexandria database"}, "values": {"sites": {"Hf": {"Vzz_1e21_V_per_m2": 7.36, "asymmetry": 0.28, "isotope": "177Hf", "quadrupole_coupling_size_MHz": 600, "highest_NQR_line_MHz": 127}, "Ti1": {"Vzz_1e21_V_per_m2": 1.36, "asymmetry": 0.6, "Vzz_axis": "at 90° to its shortest bond (to Ge)", "isotope": "49Ti", "quadrupole_coupling_size_MHz": 8.14, "highest_NQR_line_MHz": 1.68}, "Ti2": {"Vzz_1e21_V_per_m2": 1.42, "asymmetry": 0.41, "Vzz_axis": "at 45° to its shortest bond (to Ge)", "isotope": "49Ti", "quadrupole_coupling_size_MHz": 8.5, "highest_NQR_line_MHz": 1.79}, "Ge1": {"Vzz_1e21_V_per_m2": 7.25, "asymmetry": 0.63, "isotope": "73Ge", "quadrupole_coupling_size_MHz": 34.4, "highest_NQR_line_MHz": 5.54}, "Ge2": {"Vzz_1e21_V_per_m2": -7.23, "asymmetry": 0.96, "isotope": "73Ge", "quadrupole_coupling_size_MHz": 34.2, "highest_NQR_line_MHz": 5.26}}}, "ground_state": {"method": "r²SCAN", "program": "dft", "energy_above_hull_meV_per_atom": 0, "magnetic_order": "none"}, "notes_on_the_results": {"notes": ["At Hf, Ge1 and Ge2, a coarser mesh of k-points may change the gradient by up to a quarter, or by 0.04 × 10²¹ V/m² where it is small.", "Where the asymmetry is near 1, Vzz's sign and axis say little."]}, "run_times": {"this_property": ["r²SCAN single point with electric field gradients, 2 runs (18 atoms): 17 s (300 k-points) and 85 s (630 k-points) on 16 vCPUs."]}}